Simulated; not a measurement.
{"formula": "C12H10Cl2N2", "space_group": "P2_1/c", "property": "effective masses", "method": {"name": "r²SCAN+rVV10 without spin–orbit coupling or phonons, as the bare bands' conductivity masses, averaged over each edge's carriers at 300 K", "program": "The DFT code and BoltzTraP2 26.3.1"}, "notes": ["A carrier's mass is the harmonic mean over directions.", "The distance to the next band is the least at one k-point, among the states within 0.1 eV of the edge.", "A density-of-states mass gives the effective density of states at 300 K, and can lie under the conductivity mass where a band isn't parabolic.", "Coordinates of k are in the reciprocal axes of the conventional cell.", "The remaining notes are on the crystal's structure and ground state.", "In a crystal of molecules, the gap in r²SCAN+rVV10 was typically 35 to 45% narrower than by G₀W₀ in our tests."], "values": {"electron_mass_mₑ": 4.3, "electron_masses_by_direction_mₑ": {"at 2° from the normal to the ab plane": 2.3, "along b": 5.4, "at 2° from a": 14}, "electron_density_of_states_mass_mₑ": 6.9, "effective_density_of_conduction_states_at_300_K_per_cm3": 4.5e+20, "conduction_bottom_at": "near k = (0.16, 0, 0.02)", "distance_to_the_next_conduction_band_eV": 0.0, "hole_mass_mₑ": 4.9, "hole_masses_by_direction_mₑ": {"along b": 2.4, "at 3° from the normal to the ab plane": 6.3, "at 3° from a": 27}, "hole_density_of_states_mass_mₑ": 4.4, "effective_density_of_valence_states_at_300_K_per_cm3": 2.3e+20, "valence_top_at": "zone-boundary point k = (0.5, 0, 0)", "distance_to_the_next_valence_band_eV": 0.0}, "structure": {"cell": {"a": 11.689, "b": 4.246, "c": 10.745, "beta": 92.98}, "sites": [["C", "4e", 0.0546, 0.0189, 0.4688], ["C", "4e", 0.0604, 0.2094, 0.3634], ["C", "4e", 0.1636, 0.2344, 0.3063], ["C", "4e", 0.2445, 0.6142, 0.962], ["C", "4e", 0.2576, 0.068, 0.3558], ["C", "4e", 0.3421, 0.7001, 0.5191], ["H", "4e", 0.0156, 0.6671, 0.6713], ["H", "4e", 0.1708, 0.118, 0.7245], ["H", "4e", 0.312, 0.4889, 0.5641], ["H", "4e", 0.3399, 0.0789, 0.314], ["H", "4e", 0.4061, 0.6444, 0.4525], ["N", "4e", 0.1456, 0.6375, 0.0179], ["Cl", "4e", 0.418, 0.5768, 0.1428]], "relaxed_in": "r²SCAN+rVV10", "starting_structure": "a measured one from the Crystallography Open Database"}, "ground_state": {"method": "r²SCAN+rVV10", "program": "dft", "energy_above_hull_meV_per_atom": 293, "magnetic_order": "none"}, "notes_on_the_results": {"notes": ["The conduction band comes within 0.02 eV of its bottom at the zone-boundary point k = (0.5, 0, 0) too."], "on_the_method": {"known_error": "We have no test on crystals of molecules or on bands as narrow as its electrons' and holes', whose masses depend strongly on the functional, and whose real carriers often hop as small polarons."}}, "run_times": {"this_property": ["r²SCAN+rVV10 single point with band energies, 7 runs (52 atoms, 20 k-points): from 14 s (bands at 32 k-points) to 60 s (bands at 320 k-points) on 16 vCPUs (Intel Xeon), summing to 3.4 min.", "BoltzTraP2, band interpolation and Boltzmann transport (52 atoms, 9 bands, 579 irreducible k-points): 14 s on 4 vCPUs (Intel Xeon).", "Together these used 55 vCPU-minutes."]}}